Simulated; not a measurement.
{"formula": "PuIr3B2", "space_group": "P6/mmm", "property": "plasma frequency and Fermi velocity", "method": {"name": "r²SCAN", "program": "The DFT code and BoltzTraP2 26.3.1", "known_error": "In our tests on 28 metals, its plasma frequencies missed the measured ones by 13% in the median and were mostly too high, most of all in the magnets Fe and FeSn, at 1.7 and 2.6 times the measured."}, "notes": ["BoltzTraP2 interpolated the bands from 572 irreducible k-points. The sums over the Fermi surface are at 300 K, without spin–orbit coupling. The plasma frequency is Drude's, unscreened. All electrons are taken to have one mean free path λ, which isn't calculated. Correlations that make electrons heavier are left out.", "In reality an actinide's 5f bands are much changed by spin–orbit coupling and by correlation, which are left out, so these figures are only a rough guide wherever those bands reach the Fermi level.", "These are the figures of the magnetic order that is given, and can change much with that order.", "The remaining notes are on the crystal's structure and ground state.", "A partly filled 5f shell has several states in r²SCAN, and a calculation can end in one that is up to 0.1 eV per atom above the lowest, with another gap and another ranking of the magnetic orders. In our tests, r²SCAN's volumes for metals with moments on plutonium ran from 6% too small to 10% too large.", "The ground state's moments on plutonium are the spins alone, without the orbital moments that spin–orbit coupling brings. The real moments on plutonium, and their order, may be quite different, and in many such metals they vanish.", "DFT can miss strong correlation in the 5f bands of plutonium, so the real states at the Fermi level may be quite different.", "r²SCAN can give a metal moments that are too large, or that the real one lacks, and can choose the wrong order."], "caution": "The crystal's structure or ground state is in some doubt; see the notes after the results.", "values": {"plasma_frequency_eV": 3.43, "rms_fermi_velocity_1e5_m_per_s": 4.41, "resistivity_times_mean_free_path_1e-16_ohm_m2": 20.0, "lowest_plasma_frequency_eV": 3.36, "highest_plasma_frequency_eV": 3.46, "resistivity_times_mean_free_path_along_best_axis_1e-16_ohm_m2": 16.9, "resistivity_times_mean_free_path_along_worst_axis_1e-16_ohm_m2": 22.0}, "structure": {"cell": {"a": 5.68, "c": 2.893}, "sites": [["Pu", "1a", 0, 0, 0], ["Ir", "3g", 0.5, 0, 0.5], ["B", "2c", "1/3", "2/3", 0]], "relaxed_in": "r²SCAN", "starting_structure": "a calculated one from the Materials Project"}, "ground_state": {"method": "r²SCAN", "program": "dft", "energy_above_hull_meV_per_atom": 0, "magnetic_order": "antiferromagnetic"}, "notes_on_the_results": {"notes": ["The plasma frequency is 3.46 eV in the ab plane and 3.36 along c, with a root mean square of 3.43. On their own k-mesh, these sums have 0.31 states per eV and atom at the Fermi level.", "The resistivity times λ is 22.0 × 10⁻¹⁶ Ω m² in the ab plane and 16.9 along c, with a harmonic mean of 20.0.", "The remaining notes are on the crystal's structure and ground state.", "Spin–orbit coupling takes the ground state's density of states at the Fermi level from 0.32 to 0.66 per eV per atom. So large a change may come from a sharp peak, and is then unreliable."]}, "run_times": {"this_property": ["r²SCAN single point with band energies, 5 runs (12 atoms, 1,224 k-points, spin-polarised): from 78 s (bands at 231 k-points) to 2.1 min (bands at 572 k-points) on 16 vCPUs (AMD EPYC), summing to 7.9 min.", "BoltzTraP2, band interpolation and Boltzmann transport, 3 runs (12 atoms, 16 bands): from 6 s (92 irreducible k-points) to 7 s (572 irreducible k-points) on 4 vCPUs (Intel Xeon), summing to 19 s.", "Together these used 2.1 vCPU-hours."]}}